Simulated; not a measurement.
{"formula": "LaYNi4Sn2", "space_group": "P-6m2", "property": "Mössbauer parameters", "of": {"nucleus": "119Sn"}, "method": {"name": "r²SCAN", "program": "dft", "known_error": "In our tests its isomer shifts missed 27 measured ones by 0.12 mm/s on average, and its splittings were typically a quarter off, and too large for tin(II)."}, "notes": ["The parameters are for atoms at rest. Velocities are for the γ ray of 23.87 keV. The splitting has the sign of eQVzz, for the excited level's tabulated quadrupole moment Q of −132 mb (Stone, IAEA, INDC(NDS)-0833, 2021).", "The isomer shift is against CaSnO₃ or SnO₂, from the density at the nucleus by a straight line that is fitted to the measured shifts of 27 sites. How well it ranks similar crystals hasn't been tested.", "Spin–orbit coupling is left out, which can move the gradients at and beside Sn. In our tests it moved some heavy elements' by next to nothing, and Bi's in Bi₂Se₃ by over half."], "structure": {"cell": {"a": 4.349, "c": 9.207}, "sites": [["La", "1a", 0, 0, 0], ["Y", "1d", "1/3", "2/3", 0.5], ["Ni", "2g", 0, 0, 0.3237], ["Ni", "2h", "1/3", "2/3", 0.1996], ["Sn", "2i", "2/3", "1/3", 0.263]], "relaxed_in": "r²SCAN", "starting_structure": "a calculated one from the Open Quantum Materials Database"}, "values": {"sites": {"Sn": {"isomer_shift_mm_per_s": 1.49, "quadrupole_splitting_mm_per_s": -1.21, "Vzz_1e21_V_per_m2": 14.6, "asymmetry": 0, "Vzz_axis": "along c"}}}, "ground_state": {"method": "r²SCAN", "program": "dft", "energy_above_hull_meV_per_atom": 71, "magnetic_order": "none"}, "notes_on_the_results": {"notes": ["By Löwdin's projections, Sn's valence shell holds 1.36 s and 3.24 p electrons, of which the p orbital along the axis of Vzz holds 1.03 electrons, and the two across it 1.10 each on average. These counts move charge from anions to cations, so they compare only between sites with like neighbours, and to about 0.03 electron. In our tests an imbalance of under 0.2 electron followed the gradient poorly. In a few test crystals an s electron was worth about +3.6 mm/s of shift, and a p electron −0.4."]}, "run_times": {"this_property": ["r²SCAN single point with electric field gradients (8 atoms, 3,249 k-points): 31 s on 16 vCPUs (AMD EPYC).", "r²SCAN single point with electric field gradients (8 atoms, 1,575 k-points): 68 s on 4 vCPUs (AMD EPYC).", "r²SCAN single point (8 atoms, 864 k-points): 36 s on 4 vCPUs (AMD EPYC).", "Together these used 15 vCPU-minutes."]}}